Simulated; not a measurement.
{"formula": "Y4As2PSe", "space_group": "P2/m", "property": "orbital make-up of the electronic states", "method": {"name": "r²SCAN, with Löwdin's projections of the states", "program": "our DFT code", "known_error": "In our tests on 61 crystals, our DFT code and VASP agreed within 0.05 eV on a centre and 1 point on a share nine times in ten, but another choice of orbitals often changes a share by 10 to 60% of itself, and typically moves a centre by 0.1 eV, or by 0.3 for an early metal's d and 0.7 for a metal's p."}, "notes": ["Our DFT code projects the states on free atoms' orbitals, made orthogonal by Löwdin's method, and our own script averages over energy, so counts and shares are approximate.", "A shell's centre is the mean energy of the middle 80% of its filled states, over all its element's atoms, and its marks are the means around their 10% and 90% points. Its count includes its share of the bonds, so a formally empty shell has one too.", "Energies are from the Fermi level, and states are counted down to −17 eV. A shell may have gaps between its marks, so its centre is a mean and needn't be a level. Weight in a distant band can pull a mark far out, and the centre too.", "Densities of states are of both spins, and are converged to about 5%, except beside narrow peaks and in dips. Those at the Fermi level are averaged over about 0.1 eV, so beside a steep edge they take in its tail.", "The rest of the states lies in shells that aren't named, such as most elements' outer s, or in no orbital, as between the atoms. Most metals' empty p shells aren't projected on, so their neighbours' counts and shares take in part of that weight.", "The d shell of Y is wide enough to take in part of the neighbours' states, so its weight in the filled states and at the Fermi level can be too high.", "These states are calculated without spin–orbit coupling, which would split Se 4p."], "structure": {"cell": {"a": 7.056, "b": 4.082, "c": 7.072, "beta": 109.4}, "sites": [["Y", "2m", 0.2514, 0, 0.7575], ["Y", "2n", 0.2454, 0.5, 0.2405], ["As", "1a", 0, 0, 0], ["As", "1f", 0, 0.5, 0.5], ["P", "1e", 0.5, 0.5, 0], ["Se", "1g", 0.5, 0, 0.5]], "relaxed_in": "r²SCAN", "starting_structure": "a calculated one from the Alexandria database"}, "values": {"filled_shells": {"Y 4d": {"electrons_per_atom": 2.0, "centre_eV": null, "lower_mark_eV": null, "upper_mark_eV": -1.2}, "As 4s": {"electrons_per_atom": 1.5, "centre_eV": -11.18, "lower_mark_eV": -11.6, "upper_mark_eV": -10.5}, "As 4p": {"electrons_per_atom": 4.0, "centre_eV": -3.04, "lower_mark_eV": -4.4, "upper_mark_eV": -2.0}, "P 3p": {"electrons_per_atom": 4.0, "centre_eV": -3.1, "lower_mark_eV": -4.4, "upper_mark_eV": -2.1}, "Se 4p": {"electrons_per_atom": 4.7, "centre_eV": -4.79, "lower_mark_eV": -5.5, "upper_mark_eV": -3.2}}, "states_at_the_fermi_level_per_eV_per_atom": 0.2, "mean_states_per_eV_per_atom_in_ranges_from_the_fermi_level": {"−1.5 to 0 eV": 0.1, "−0.3 to 0 eV": 0.18, "0 to 0.3 eV": 0.27, "0 to 1.5 eV": 0.4}, "shares_at_the_fermi_level_percent": {"Y 4d": 81, "As 4p": 8, "P 3p": 4, "Se 4p": 3, "the rest": 5}, "states_at_the_fermi_level_per_eV_per_atom_of_its_element": {"Y 4d": 0.33, "As 4s": 0.002, "As 4p": 0.063, "P 3p": 0.06, "Se 4p": 0.048}}, "ground_state": {"method": "r²SCAN", "program": "our DFT code", "energy_above_hull_meV_per_atom": 10, "magnetic_order": "none"}, "notes_on_the_results": {"notes": ["Part of Y 4d lies far down, among the s bands, which pull its lower mark down to −9.5 eV, and can pull its centre too, which comes out at −3.68 eV, so neither is given as a value.", "Within 1.5 eV of the Fermi level the density of states, per eV and atom and averaged over about 0.1 eV, is highest (0.60) at the upper end of that range. Within 1.5 eV of the Fermi level it is lowest (0.032) at −1.10 eV."]}, "run_times": {"this_property": ["Our DFT code, r²SCAN single point with density of states (8 atoms, 324 k-points, 1,600-point k-mesh for the density of states): 40 s on 16 vCPUs (AMD EPYC)."]}}